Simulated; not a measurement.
{"formula": "Ca3Ga4Ge2", "space_group": "C2/m", "property": "surface energy and work function", "of": {"face": "(2 0 1)", "terminations": ["half a plane of Ca, with Ga at 1.91 Å beneath it as cut", "half a plane of Ca, with Ga at 1.91 Å beneath it as cut"]}, "method": {"name": "r²SCAN on a slab", "program": "dft", "known_error": "In our r²SCAN tests, work functions were 0.2 eV too low on average and up to 0.7 (37 faces of 16 crystals), and five elements' mean surface energies within 21% of measurement; compounds' are untested."}, "notes": ["The surface stress is rough: in our test on one face of a metal, it went from 0.8 to 1.9 N/m with the mesh and the thickness.", "The cut leaves half of one plane on each side, and a face that ends in a whole plane can have very different values.", "The cut breaks 26.2 Ca–Ga (3.10 to 3.47 Å) and 13.1 Ca–Ge (3.17 to 3.44 Å) bonds per nm², for the two new faces together.", "The slab's two sides end in the same planes, but their atoms may lie differently, so its energy and stress are their means, and any pair of numbers has one for each.", "The slab is bare and stoichiometric. A learned potential (PET-OMat) chose its cut and starting positions, from which r²SCAN relaxed it, with its middle held. A reconstruction may have been missed, and no other thickness was tried."], "structure": {"cell": {"a": 11.487, "b": 4.191, "c": 8.483, "beta": 98.31}, "sites": [["Ca", "2a", 0, 0, 0], ["Ca", "4i", 0.3284, 0, 0.3366], ["Ga", "4i", 0.0316, 0, 0.3687], ["Ga", "4i", 0.2634, 0, 0.9354], ["Ge", "4i", 0.3802, 0, 0.7142]], "relaxed_in": "r²SCAN", "starting_structure": "a calculated one from the Alexandria database", "slab": {"atoms": 54, "thickness_A": 13.3, "surface_cell": {"a": 4.19, "b": 21.82, "gamma": 90.0}}}, "values": {"mean_surface_energy_J_per_m2": 1.02, "work_function_eV": [3.24, 3.17], "mean_tensile_surface_stress_averaged_over_directions_N_per_m": -0.2, "outer_atoms_move_out_from_slab_middle_A": [{"Ca": -0.24}, {"Ca": {"least": -0.3, "greatest": -0.19}}]}, "ground_state": {"method": "r²SCAN", "program": "dft", "energy_above_hull_meV_per_atom": 4, "magnetic_order": "none"}, "notes_on_the_results": {"notes": ["Another cut of this face gives 1.06 J/m², as the mean of its two sides.", "Another cut of this face gives 1.02 J/m²."]}, "run_times": {"this_property": ["The learned potential PET-OMat, first guess at the structure, which DFT may not use (9 atoms): 12 s on 4 vCPUs (AMD EPYC).", "The learned potential PET-OMat, screening and relaxations of candidate slabs, 3 runs (at most 112 atoms): from 58 s (1 face) to 5.0 min (15 faces) on 16 vCPUs (AMD EPYC), summing to 7.3 min.", "r²SCAN relaxation in a fixed cell, 7 runs (cell with vacuum): from 53 s (18 atoms, 81 k-points, 6 steps) to 5.7 min (54 atoms, 18 k-points, 6 steps) on 16 vCPUs, summing to 18 min.", "r²SCAN single point, 12 runs: from 16 s (18 atoms, 169 k-points, cell with vacuum) to 5.6 min (54 atoms, 39 k-points, cell with vacuum) on 16 vCPUs, summing to 20 min.", "Together these used 12 vCPU-hours.", "These runs were for 7 cuts of its faces together."]}}